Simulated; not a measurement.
{"formula": "C18H22N4O4", "space_group": "P-1", "property": "electric field gradients and quadrupole couplings", "method": {"name": "r²SCAN+rVV10", "program": "dft", "known_error": "In our tests on 74 crystals, 83 quadrupole couplings of various elements lay typically 10% from the measured ones, and within 25% four times in five, though small ones can be far off."}, "notes": ["The gradients are for atoms at rest. Vzz is the tensor's principal value of largest size. A coupling is the size of eQVzz/h, for the isotope's tabulated quadrupole moment Q (Stone, IAEA, INDC(NDS)-0833, 2021). A site's number counts its element's sites in the structure's order.", "Our tests had no ²H, and no ¹⁴N in a molecule. Where water or a CH₃, NH₃ or NH₄ group turns, a measured coupling is an average, and can be far smaller."], "caution": "Some of these results are doubtful; see the notes after them.", "structure": {"cell": {"a": 5.77, "b": 8.569, "c": 8.839, "alpha": 75.34, "beta": 87.23, "gamma": 78.41}, "sites": [["C", "2i", 0.0157, 0.4474, 0.4412], ["C", "2i", 0.0771, 0.2004, 0.9547], ["C", "2i", 0.1062, 0.6922, -0.0025], ["C", "2i", 0.1484, 0.8272, 0.2425], ["C", "2i", 0.2576, 0.3341, 0.4519], ["C", "2i", 0.2872, 0.2365, 0.329], ["C", "2i", 0.3202, 0.652, 0.0786], ["C", "2i", 0.3435, 0.7226, 0.2011], ["C", "2i", 0.4715, 0.8686, 0.6769], ["H", "2i", 0.0106, 0.4724, 0.6775], ["H", "2i", 0.0885, 0.6426, 0.8987], ["H", "2i", 0.1226, 0.6265, 0.5422], ["H", "2i", 0.1569, 0.882, 0.3397], ["H", "2i", 0.1567, 0.1567, 0.3458], ["H", "2i", 0.2464, 0.1624, 0.015], ["H", "2i", 0.2529, 0.3192, 0.2121], ["H", "2i", 0.2809, 0.2484, 0.5676], ["H", "2i", 0.2905, 1.0149, 0.7968], ["H", "2i", 0.3976, 0.4061, 0.4391], ["H", "2i", 0.5096, 0.6943, 0.2634], ["O", "2i", 0.307, 0.8816, 0.59], ["O", "2i", 0.4569, 0.9446, 0.7914], ["N", "2i", 0.0573, 0.1355, 0.8339], ["N", "2i", 0.4779, 0.4548, 0.959]], "relaxed_in": "r²SCAN+rVV10", "starting_structure": "a measured one from the Crystallography Open Database"}, "values": {"sites": {"C1": {"Vzz_1e21_V_per_m2": -0.47, "asymmetry": 0.31}, "C2": {"Vzz_1e21_V_per_m2": 3.2, "asymmetry": 0.75}, "C3": {"Vzz_1e21_V_per_m2": 3.02, "asymmetry": 0.16}, "C4": {"Vzz_1e21_V_per_m2": 3.38, "asymmetry": 0.72}, "C5": {"Vzz_1e21_V_per_m2": -0.47, "asymmetry": 0.94}, "C6": {"Vzz_1e21_V_per_m2": 0.59, "asymmetry": 0.68}, "C7": {"Vzz_1e21_V_per_m2": -2.93, "asymmetry": 0.82}, "C8": {"Vzz_1e21_V_per_m2": 3.16, "asymmetry": 0.12}, "C9": {"Vzz_1e21_V_per_m2": 3.94, "asymmetry": 0.84}, "H1": {"Vzz_1e21_V_per_m2": 2.71, "asymmetry": 0.03, "isotope": "2H", "quadrupole_coupling_size_MHz": 0.188, "highest_NQR_line_MHz": 0.142}, "H2": {"Vzz_1e21_V_per_m2": 2.88, "asymmetry": 0.05, "isotope": "2H", "quadrupole_coupling_size_MHz": 0.199, "highest_NQR_line_MHz": 0.152}, "H3": {"Vzz_1e21_V_per_m2": 2.66, "asymmetry": 0.02, "isotope": "2H", "quadrupole_coupling_size_MHz": 0.184, "highest_NQR_line_MHz": 0.139}, "H4": {"Vzz_1e21_V_per_m2": 2.69, "asymmetry": 0.05, "isotope": "2H", "quadrupole_coupling_size_MHz": 0.186, "highest_NQR_line_MHz": 0.142}, "H5": {"Vzz_1e21_V_per_m2": 2.67, "asymmetry": 0.04, "isotope": "2H", "quadrupole_coupling_size_MHz": 0.184, "highest_NQR_line_MHz": 0.14}, "H6": {"Vzz_1e21_V_per_m2": 2.67, "asymmetry": 0.08, "isotope": "2H", "quadrupole_coupling_size_MHz": 0.185, "highest_NQR_line_MHz": 0.142}, "H7": {"Vzz_1e21_V_per_m2": 2.73, "asymmetry": 0.03, "isotope": "2H", "quadrupole_coupling_size_MHz": 0.189, "highest_NQR_line_MHz": 0.143}, "H8": {"Vzz_1e21_V_per_m2": 2.75, "asymmetry": 0.02, "isotope": "2H", "quadrupole_coupling_size_MHz": 0.19, "highest_NQR_line_MHz": 0.143}, "H9": {"Vzz_1e21_V_per_m2": 1.79, "asymmetry": 0.18, "isotope": "2H", "quadrupole_coupling_size_MHz": 0.124, "highest_NQR_line_MHz": 0.098}, "H10": {"Vzz_1e21_V_per_m2": 2.72, "asymmetry": 0.02, "isotope": "2H", "quadrupole_coupling_size_MHz": 0.188, "highest_NQR_line_MHz": 0.142}, "H11": {"Vzz_1e21_V_per_m2": 2.88, "asymmetry": 0.04, "isotope": "2H", "quadrupole_coupling_size_MHz": 0.199, "highest_NQR_line_MHz": 0.151}, "O1": {"Vzz_1e21_V_per_m2": -14.8, "asymmetry": 0.04, "isotope": "17O", "quadrupole_coupling_size_MHz": 9.15, "highest_NQR_line_MHz": 2.74}, "O2": {"Vzz_1e21_V_per_m2": 12.1, "asymmetry": 0.17, "isotope": "17O", "quadrupole_coupling_size_MHz": 7.51, "highest_NQR_line_MHz": 2.24}, "N1": {"Vzz_1e21_V_per_m2": -8.43, "asymmetry": 0.26, "Vzz_axis": "at 59° to its shortest bond (to C)", "isotope": "14N", "quadrupole_coupling_size_MHz": 4.17, "highest_NQR_line_MHz": 3.4}, "N2": {"Vzz_1e21_V_per_m2": -11.1, "asymmetry": 0.42, "Vzz_axis": "at 59° to its shortest bond (to N)", "isotope": "14N", "quadrupole_coupling_size_MHz": 5.46, "highest_NQR_line_MHz": 4.67}}}, "ground_state": {"method": "r²SCAN+rVV10", "program": "dft", "energy_above_hull_meV_per_atom": 196, "magnetic_order": "none"}, "notes_on_the_results": {"notes": ["By Löwdin's projections, N1's p orbital along the axis of Vzz holds 1.55 electrons, and the two across it 1.17 each on average; N2's p orbital along the axis of Vzz holds 1.55 electrons, and the two across it 1.05 each on average. These counts move charge from anions to cations, so they compare only between sites with like neighbours, and to about 0.03 electron. In our tests such counts followed large changes of a gradient, but not always those of about 10%.", "Where the asymmetry is near 1, Vzz's sign and axis say little.", "The remaining notes are on the crystal's structure and ground state.", "In our tests on crystals of molecules, so narrow a gap in r²SCAN+rVV10 was typically 25 to 40% narrower than HSE06's, which may itself be too narrow."]}, "run_times": {"this_property": ["r²SCAN+rVV10 single point with electric field gradients (48 atoms, 112 k-points): 17 s on 16 vCPUs (AMD EPYC).", "r²SCAN+rVV10 single point (48 atoms, 112 k-points): 27 s on 16 vCPUs (AMD EPYC).", "Together these used 12 vCPU-minutes."]}}